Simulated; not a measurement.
{"formula": "Ti2CuSb3", "space_group": "P-4m2", "property": "magnetic ordering temperature, exchange couplings and magnons", "method": {"name": "r²SCAN linear response, with a classical Monte Carlo", "program": "The DFT code and UppASD 6.0.2"}, "notes": ["The spins are turned slightly, with all the electrons free to relax, and the energy is mapped on E = −Σ J e·e over pairs of unit vectors, so a positive J favours parallel spins.", "The model leaves out anisotropy, which can hold a collinear order against a small gain.", "The Curie–Weiss temperature is much rougher than an ordering temperature, and can have the wrong sign where couplings compete.", "A coupling's neighbours are the number of such pairs that an atom of its first site has, on average.", "The values leave out spin–orbit coupling."], "caution": "Some of these results are doubtful; see the notes after them.", "values": {"curie_temperature_K": null, "mean_field_temperature_K": null, "curie_weiss_temperature_K": 27, "model_keeps_the_order": false, "magnon_bandwidth_meV": null, "mean_spins_with_what_they_induce_μB": {"Ti": 0.26}, "chief_couplings": [{"pair": "Ti–Ti", "distance_Å": 3.78, "neighbours": 2, "J_meV": 0.77}, {"pair": "Ti–Ti", "distance_Å": 3.78, "neighbours": 2, "J_meV": 0.29}, {"pair": "Ti–Ti", "distance_Å": 4.75, "neighbours": 4, "J_meV": 0.19}, {"pair": "Ti–Ti", "distance_Å": 5.11, "neighbours": 4, "J_meV": 0.91}, {"pair": "Ti–Ti", "distance_Å": 5.35, "neighbours": 4, "J_meV": -0.36}, {"pair": "Ti–Ti", "distance_Å": 7.4, "neighbours": 8, "J_meV": 0.21}, {"pair": "Ti–Ti", "distance_Å": 9.11, "neighbours": 4, "J_meV": -0.13}, {"pair": "Ti–Ti", "distance_Å": 9.11, "neighbours": 4, "J_meV": -0.02}, {"pair": "Ti–Ti", "distance_Å": 9.13, "neighbours": 4, "J_meV": 0.14}]}, "structure": {"cell": {"a": 3.782, "c": 8.285}, "sites": [["Ti", "2g", 0, 0.5, 0.2631], ["Cu", "1a", 0, 0, 0], ["Sb", "1b", 0.5, 0.5, 0], ["Sb", "2g", 0, 0.5, 0.6249]], "relaxed_in": "r²SCAN", "starting_structure": "a calculated one from the Materials Project"}, "ground_state": {"method": "r²SCAN", "program": "dft", "energy_above_hull_meV_per_atom": 71, "magnetic_order": "ferromagnetic", "kind_of_order_is_decided_in_this_method": false}, "notes_on_the_results": {"notes": ["No d or f shell in it has a moment of over 0.25 μB, so the model takes the atoms with the largest moments for its spins. Such moments needn't act as rigid spins, so its temperatures may be far off.", "In this calculation it is a metal.", "All of one atom's couplings add up to: Ti +6.99 meV. The model fades them out between 12 and 24 Å, and each sum is of the faded ones, though the chief couplings are given whole.", "Cooled in UppASD, the model ends in another collinear order, 0.08 meV per spin below this order. That gain is 2.2% of the cooled state's energy. In that state the Ti–Ti pairs at 4.75 Å that are parallel in this order have a mean cosine of −1.00, and the Ti–Ti pairs at 9.11 Å that are parallel in this order have a mean cosine of −1.00.", "In a classical Monte Carlo (UppASD) the cooled state orders at 21 K, against 28 K in mean field. Since that state isn't the collinear order that was calculated, neither of its temperatures is given as a value. Couplings from small turns may not hold so far from the calculated order, so they suggest only that turning some spins would lower it. Moments this small change their size as they turn, which the model leaves out, so the temperatures may be wrong by a factor of two or more.", "The response is on a k-mesh of 1,014 points, with a smearing of 0.1 eV.", "A metal's distant couplings converge slowly. In our test on 142 metals of up to 16 atoms, by the force theorem, a k-mesh 1.5 times as fine, with the couplings faded out by 36 Å, changed the mean-field temperature by a median 1%. It changed those stiffnesses and magnon speeds that we would give as values by a median 3%, and one in ten by over 14%, and it reversed the order's stability against small turns in 9 of the metals.", "The remaining notes are on the crystal's structure and ground state.", "The magnetic order is undecided, since the lowest states are too close to rank with confidence. DFT often gives a metal weak moments that the real one lacks, so this one's may not be real."]}, "run_times": {"this_property": ["r²SCAN single point (6 atoms, 128 k-points, spin-polarised, light settings): 9 s on 4 vCPUs (AMD EPYC).", "r²SCAN single point with exchange couplings (6 atoms, 1,014 k-points, spin-polarised): 22 min on 8 vCPUs (Intel Xeon).", "UppASD, classical Heisenberg Monte Carlo temperature scan with the model's ground state (2 spins and 964 couplings per cell, supercells of some thousands of spins): 13 min on 2 vCPUs (Intel Xeon).", "Together these used 3.4 vCPU-hours."]}}